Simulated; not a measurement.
{"material": "amorphous Ho₀.₇Al₀.₃O₁.₅ on GaN", "family": "amorphous insulators on GaN and silicon carbide", "design": {"channel": "GaN", "host": "Ho", "guest": "Al", "share": 0.3, "nitrogen": 0}, "what": "one periodic stack of amorphous Ho₀.₇Al₀.₃O₁.₅ and GaN(0001), with two interfaces", "formula": "Al13Ga120Ho31H18N120O75", "method": "Quenched from the melt with the learned potential PET-MAD, and partly relaxed in r²SCAN (our DFT code) with the channel's inner planes held. The barriers use this stack's line-up, HSE06 edges for the channel, and dielectric-dependent PBE0 edges for the vibrating glass. The channel is two mirrored halves, whose backs are capped with hydrogen and face each other across a gap.", "check_against_measurements": {"summary": "Barriers for holes were compared with 18 photoemission values from three groups, mostly of simple oxides on GaN. A change of insulator within one group's values was 0.63 eV off, against 1.03 eV for predicting no change, but among the metal oxides alone it was hardly better than predicting no change. Barriers for electrons failed the same check (1.6 eV off, no better than no change), and oxynitrides, the interface's own dipole and the other properties are unchecked.", "properties": {"barrier for holes": {"bar": "missed, with an error in a change of 0.63 eV, where 0.5 was allowed and predicting no change gives 1.03", "least_change_taken_as_resolved": "0.65 eV"}}, "failed": {"barrier for electrons": "an error in a change of 1.63 eV, against a bar of 0.50 and 1.60 for predicting no change"}}, "known_limit": "Against 12 measured cases on GaN and SiC, ten of this method's conduction edges were within about 0.8 eV, as often high as low. MgO's was about 3 eV too low, and that of an oxide of Al and Ti 1.5 eV too high. So a change in the barrier for electrons between insulators was no better than predicting none. Where our DFT code holds a lanthanide's 4f shell in the core, it uses pslibrary's PAW files with an added f projector. That projector was set by agreement with VASP, so a repeat in VASP isn't wholly independent.", "caveats": ["The learned potential treated Ho as Y. DFT has Ho with its 4f shell in the core, so the edges leave out any 4f levels.", "By our own rule, a cell is partly crystallised if its cations' strongest Bragg peak is over half a perfect crystal's. Glassy ones have 0.15 to 0.4 of it, and some lie between.", "The hybrid's gaps of these glasses can miss those of real films by about 2 eV either way. Silica's is 9.9 eV against a measured 8.9 (Afanas'ev and Stesmans, 2000), and MgO's barriers on GaN are 2.3 eV for holes and 0.1 for electrons, against a measured 1.2 and 2.8 (Supardan and colleagues, 2019)."], "quench_ps": 13.8, "partly_crystallised": false, "strongest_bragg_peak_of_the_cations": 0.225, "barriers_ev": {"electrons": 1.287, "holes": 1.628}, "r2scan_gap_at_one_k_point_ev": 2.25, "largest_force_left_ev_angstrom": 0.213, "structure_from_learned_potential": {"lattice_angstrom": [[9.567, 5.524, 0.0], [-9.567, 5.524, 0.0], [0.0, 0.0, 46.027]], "sites_fractional": [["Ga", 0.008, 0.5027, 0.6082], ["Ga", 0.1735, 0.8368, 0.6111], ["Ga", 0.0116, 0.0035, 0.6126], ["Ga", 0.1723, 0.3358, 0.6121], ["Ga", 0.3395, 0.6705, 0.6086], ["Ga", 0.3462, 0.1741, 0.6126], ["Ga", 0.5131, 0.5089, 0.6117], ["Ga", 0.6707, 0.8346, 0.6073], ["Ga", 0.5054, 0.9989, 0.6077], ["Ga", 0.6766, 0.3394, 0.6071], ["Ga", 0.8424, 0.6691, 0.6078], ["Ga", 0.8349, 0.1667, 0.6111], ["N", 0.1735, 0.6725, 0.5951], ["N", 0.3402, 0.0054, 0.5967], ["N", 0.1774, 0.1716, 0.5977], ["N", 0.3403, 0.5022, 0.5973], ["N", 0.5041, 0.8345, 0.594], ["N", 0.5067, 0.339, 0.5963], ["N", 0.6746, 0.6703, 0.5948], ["N", 0.8432, 0.0035, 0.5969], ["N", 0.6708, 0.1662, 0.5954], ["N", 0.8426, 0.5036, 0.5938], ["N", 0.0102, 0.8397, 0.5963], ["N", 0.0034, 0.3305, 0.5965], ["Ga", 0.1675, 0.668, 0.5531], ["Ga", 0.3337, 0.001, 0.5538], ["Ga", 0.1682, 0.1673, 0.5546], ["Ga", 0.3341, 0.4997, 0.5541], ["Ga", 0.5001, 0.8332, 0.5522], ["Ga", 0.4998, 0.3339, 0.5537], ["Ga", 0.667, 0.6663, 0.5529], ["Ga", 0.8358, 0.0012, 0.5539], ["Ga", 0.6676, 0.1664, 0.5529], ["Ga", 0.8347, 0.5007, 0.5523], ["Ga", 0.0019, 0.8351, 0.5537], ["Ga", 0.0004, 0.3323, 0.5538], ["N", 0.0, 0.5, 0.5393], ["N", 0.1667, 0.8333, 0.5393], ["N", 0.0, 0.0, 0.5393], ["N", 0.1667, 0.3333, 0.5393], ["N", 0.3333, 0.6667, 0.5393], ["N", 0.3333, 0.1667, 0.5393], ["N", 0.5, 0.5, 0.5393], ["N", 0.6667, 0.8333, 0.5393], ["N", 0.5, 0.0, 0.5393], ["N", 0.6667, 0.3333, 0.5393], ["N", 0.8333, 0.6667, 0.5393], ["N", 0.8333, 0.1667, 0.5393], ["Ga", 0.0, 0.5, 0.4967], ["Ga", 0.1667, 0.8333, 0.4967], ["Ga", 0.0, 0.0, 0.4967], ["Ga", 0.1667, 0.3333, 0.4967], ["Ga", 0.3333, 0.6667, 0.4967], ["Ga", 0.3333, 0.1667, 0.4967], ["Ga", 0.5, 0.5, 0.4967], ["Ga", 0.6667, 0.8333, 0.4967], ["Ga", 0.5, 0.0, 0.4967], ["Ga", 0.6667, 0.3333, 0.4967], ["Ga", 0.8333, 0.6667, 0.4967], ["Ga", 0.8333, 0.1667, 0.4967], ["N", 0.1667, 0.6667, 0.4828], ["N", 0.3333, 1.0, 0.4828], ["N", 0.1667, 0.1667, 0.4828], ["N", 0.3333, 0.5, 0.4828], ["N", 0.5, 0.8333, 0.4828], ["N", 0.5, 0.3333, 0.4828], ["N", 0.6667, 0.6667, 0.4828], ["N", 0.8333, 1.0, 0.4828], ["N", 0.6667, 0.1667, 0.4828], ["N", 0.8333, 0.5, 0.4828], ["N", 0.0, 0.8333, 0.4828], ["N", 1.0, 0.3333, 0.4828], ["Ga", 0.1667, 0.6667, 0.4403], ["Ga", 0.3333, 1.0, 0.4403], ["Ga", 0.1667, 0.1667, 0.4403], ["Ga", 0.3333, 0.5, 0.4403], ["Ga", 0.5, 0.8333, 0.4403], ["Ga", 0.5, 0.3333, 0.4403], ["Ga", 0.6667, 0.6667, 0.4403], ["Ga", 0.8333, 1.0, 0.4403], ["Ga", 0.6667, 0.1667, 0.4403], ["Ga", 0.8333, 0.5, 0.4403], ["Ga", 0.0, 0.8333, 0.4403], ["Ga", 1.0, 0.3333, 0.4403], ["N", 0.0, 0.5, 0.4264], ["N", 0.1667, 0.8333, 0.4264], ["N", 0.0, 0.0, 0.4264], ["N", 0.1667, 0.3333, 0.4264], ["N", 0.3333, 0.6667, 0.4264], ["N", 0.3333, 0.1667, 0.4264], ["N", 0.5, 0.5, 0.4264], ["N", 0.6667, 0.8333, 0.4264], ["N", 0.5, 0.0, 0.4264], ["N", 0.6667, 0.3333, 0.4264], ["N", 0.8333, 0.6667, 0.4264], ["N", 0.8333, 0.1667, 0.4264], ["Ga", 0.0, 0.5, 0.3839], ["Ga", 0.1667, 0.8333, 0.3839], ["Ga", 0.0, 0.0, 0.3839], ["Ga", 0.1667, 0.3333, 0.3839], ["Ga", 0.3333, 0.6667, 0.3839], ["Ga", 0.3333, 0.1667, 0.3839], ["Ga", 0.5, 0.5, 0.3839], ["Ga", 0.6667, 0.8333, 0.3839], ["Ga", 0.5, 0.0, 0.3839], ["Ga", 0.6667, 0.3333, 0.3839], ["Ga", 0.8333, 0.6667, 0.3839], ["Ga", 0.8333, 0.1667, 0.3839], ["N", 0.1667, 0.6667, 0.37], ["N", 0.3333, 1.0, 0.37], ["N", 0.1667, 0.1667, 0.37], ["N", 0.3333, 0.5, 0.37], ["N", 0.5, 0.8333, 0.37], ["N", 0.5, 0.3333, 0.37], ["N", 0.6667, 0.6667, 0.37], ["N", 0.8333, 1.0, 0.37], ["N", 0.6667, 0.1667, 0.37], ["N", 0.8333, 0.5, 0.37], ["N", 0.0, 0.8333, 0.37], ["N", 1.0, 0.3333, 0.37], ["H", 0.3333, 1.0, 0.3478], ["H", 0.1667, 0.1667, 0.3478], ["H", 0.3333, 0.5, 0.3478], ["H", 0.5, 0.8333, 0.3478], ["H", 0.6667, 0.6667, 0.3478], ["H", 0.6667, 0.1667, 0.3478], ["H", 0.8333, 0.5, 0.3478], ["H", 0.0, 0.8333, 0.3478], ["H", 1.0, 0.3333, 0.3478], ["Ga", 0.0019, 0.5048, 0.0011], ["Ga", 0.1629, 0.8336, 0.9991], ["Ga", 0.9956, 0.9995, 0.0028], ["Ga", 0.1613, 0.3288, 0.0022], ["Ga", 0.33, 0.6666, 0.9999], ["Ga", 0.3307, 0.1688, 0.0004], ["Ga", 0.4961, 0.5005, 1.0], ["Ga", 0.665, 0.8339, 0.9971], ["Ga", 0.4999, 0.9983, 0.9983], ["Ga", 0.6626, 0.3407, 0.9992], ["Ga", 0.838, 0.6714, 0.0001], ["Ga", 0.8301, 0.1724, 0.0006], ["N", 0.1687, 0.6717, 0.0142], ["N", 0.332, 1.0, 0.0125], ["N", 0.1634, 0.1647, 0.0154], ["N", 0.329, 0.5003, 0.014], ["N", 0.4986, 0.8311, 0.0129], ["N", 0.4948, 0.335, 0.0142], ["N", 0.6663, 0.6679, 0.0125], ["N", 0.828, 0.001, 0.0136], ["N", 0.6601, 0.1698, 0.0133], ["N", 0.834, 0.5034, 0.0143], ["N", 0.0012, 0.836, 0.0151], ["N", 0.9994, 0.3367, 0.0147], ["Ga", 0.1673, 0.6677, 0.0565], ["Ga", 0.3334, 0.9997, 0.0555], ["Ga", 0.1668, 0.1663, 0.0572], ["Ga", 0.3332, 0.5004, 0.0565], ["Ga", 0.5003, 0.8333, 0.0557], ["Ga", 0.4997, 0.3336, 0.0564], ["Ga", 0.6669, 0.6673, 0.0556], ["Ga", 0.8319, 0.9998, 0.0562], ["Ga", 0.6652, 0.1671, 0.0558], ["Ga", 0.8332, 0.5004, 0.0564], ["Ga", 0.0006, 0.8333, 0.0569], ["Ga", 0.9998, 0.3337, 0.0568], ["N", 0.0, 0.5, 0.0703], ["N", 0.1667, 0.8333, 0.0703], ["N", 0.0, 0.0, 0.0703], ["N", 0.1667, 0.3333, 0.0703], ["N", 0.3333, 0.6667, 0.0703], ["N", 0.3333, 0.1667, 0.0703], ["N", 0.5, 0.5, 0.0703], ["N", 0.6667, 0.8333, 0.0703], ["N", 0.5, 0.0, 0.0703], ["N", 0.6667, 0.3333, 0.0703], ["N", 0.8333, 0.6667, 0.0703], ["N", 0.8333, 0.1667, 0.0703], ["Ga", 0.0, 0.5, 0.1129], ["Ga", 0.1667, 0.8333, 0.1129], ["Ga", 0.0, 0.0, 0.1129], ["Ga", 0.1667, 0.3333, 0.1129], ["Ga", 0.3333, 0.6667, 0.1129], ["Ga", 0.3333, 0.1667, 0.1129], ["Ga", 0.5, 0.5, 0.1129], ["Ga", 0.6667, 0.8333, 0.1129], ["Ga", 0.5, 0.0, 0.1129], ["Ga", 0.6667, 0.3333, 0.1129], ["Ga", 0.8333, 0.6667, 0.1129], ["Ga", 0.8333, 0.1667, 0.1129], ["N", 0.1667, 0.6667, 0.1268], ["N", 0.3333, 1.0, 0.1268], ["N", 0.1667, 0.1667, 0.1268], ["N", 0.3333, 0.5, 0.1268], ["N", 0.5, 0.8333, 0.1268], ["N", 0.5, 0.3333, 0.1268], ["N", 0.6667, 0.6667, 0.1268], ["N", 0.8333, 1.0, 0.1268], ["N", 0.6667, 0.1667, 0.1268], ["N", 0.8333, 0.5, 0.1268], ["N", 0.0, 0.8333, 0.1268], ["N", 1.0, 0.3333, 0.1268], ["Ga", 0.1667, 0.6667, 0.1693], ["Ga", 0.3333, 1.0, 0.1693], ["Ga", 0.1667, 0.1667, 0.1693], ["Ga", 0.3333, 0.5, 0.1693], ["Ga", 0.5, 0.8333, 0.1693], ["Ga", 0.5, 0.3333, 0.1693], ["Ga", 0.6667, 0.6667, 0.1693], ["Ga", 0.8333, 1.0, 0.1693], ["Ga", 0.6667, 0.1667, 0.1693], ["Ga", 0.8333, 0.5, 0.1693], ["Ga", 0.0, 0.8333, 0.1693], ["Ga", 1.0, 0.3333, 0.1693], ["N", 0.0, 0.5, 0.1832], ["N", 0.1667, 0.8333, 0.1832], ["N", 0.0, 0.0, 0.1832], ["N", 0.1667, 0.3333, 0.1832], ["N", 0.3333, 0.6667, 0.1832], ["N", 0.3333, 0.1667, 0.1832], ["N", 0.5, 0.5, 0.1832], ["N", 0.6667, 0.8333, 0.1832], ["N", 0.5, 0.0, 0.1832], ["N", 0.6667, 0.3333, 0.1832], ["N", 0.8333, 0.6667, 0.1832], ["N", 0.8333, 0.1667, 0.1832], ["Ga", 0.0, 0.5, 0.2257], ["Ga", 0.1667, 0.8333, 0.2257], ["Ga", 0.0, 0.0, 0.2257], ["Ga", 0.1667, 0.3333, 0.2257], ["Ga", 0.3333, 0.6667, 0.2257], ["Ga", 0.3333, 0.1667, 0.2257], ["Ga", 0.5, 0.5, 0.2257], ["Ga", 0.6667, 0.8333, 0.2257], ["Ga", 0.5, 0.0, 0.2257], ["Ga", 0.6667, 0.3333, 0.2257], ["Ga", 0.8333, 0.6667, 0.2257], ["Ga", 0.8333, 0.1667, 0.2257], ["N", 0.1667, 0.6667, 0.2396], ["N", 0.3333, 1.0, 0.2396], ["N", 0.1667, 0.1667, 0.2396], ["N", 0.3333, 0.5, 0.2396], ["N", 0.5, 0.8333, 0.2396], ["N", 0.5, 0.3333, 0.2396], ["N", 0.6667, 0.6667, 0.2396], ["N", 0.8333, 1.0, 0.2396], ["N", 0.6667, 0.1667, 0.2396], ["N", 0.8333, 0.5, 0.2396], ["N", 0.0, 0.8333, 0.2396], ["N", 1.0, 0.3333, 0.2396], ["H", 0.3333, 1.0, 0.2618], ["H", 0.1667, 0.1667, 0.2618], ["H", 0.3333, 0.5, 0.2618], ["H", 0.5, 0.8333, 0.2618], ["H", 0.6667, 0.6667, 0.2618], ["H", 0.6667, 0.1667, 0.2618], ["H", 0.8333, 0.5, 0.2618], ["H", 0.0, 0.8333, 0.2618], ["H", 1.0, 0.3333, 0.2618], ["O", 0.1515, 0.9953, 0.9194], ["Al", 0.0433, 0.9411, 0.7612], ["O", 0.1172, 0.6146, 0.7646], ["Al", 0.4005, 0.554, 0.8839], ["O", 0.1126, 0.9124, 0.7944], ["O", 0.1804, 0.1557, 0.7678], ["O", 0.7625, 0.3737, 0.7587], ["O", 0.4169, 0.0818, 0.7097], ["O", 0.0266, 0.5072, 0.6474], ["O", 0.7656, 0.3528, 0.8543], ["O", 0.6233, 0.6033, 0.7789], ["O", 0.8813, 0.8458, 0.9085], ["O", 0.6747, 0.8617, 0.8208], ["O", 0.381, 0.4404, 0.8556], ["Ho", 0.5312, 0.9262, 0.7963], ["O", 0.8328, 0.1949, 0.9619], ["O", 0.8799, 0.5767, 0.8136], ["Ho", 0.9922, 0.1566, 0.6792], ["O", 0.8063, 0.138, 0.6522], ["Al", 0.4599, 0.9421, 0.7258], ["O", 0.0034, 0.0049, 0.9619], ["O", 0.8898, 0.9532, 0.7724], ["O", 0.2435, 0.0438, 0.8561], ["O", 0.1403, 0.815, 0.958], ["O", 0.6887, 0.6165, 0.8444], ["Ho", 0.5177, 0.4737, 0.8156], ["Ho", 0.8191, 0.7557, 0.8029], ["O", 0.6104, 0.0023, 0.7018], ["O", 0.3472, 0.8991, 0.8187], ["Ho", 0.4418, 0.5944, 0.7442], ["O", 0.5095, 0.9774, 0.65], ["O", 0.9308, 0.7349, 0.762], ["Al", 0.1531, 0.2977, 0.7847], ["Ho", 0.5711, 0.1792, 0.6743], ["O", 0.7831, 0.5232, 0.9076], ["O", 0.8848, 0.6631, 0.7042], ["Ho", 0.0402, 0.3186, 0.8933], ["O", 0.4859, 0.057, 0.8919], ["O", 0.2006, 0.204, 0.7011], ["Ho", 0.7317, 0.7222, 0.6744], ["O", 0.6503, 0.6934, 0.7209], ["O", 0.1328, 0.4505, 0.8542], ["O", 0.6639, 0.8419, 0.9567], ["O", 0.0741, 0.5368, 0.9073], ["Ho", 0.7517, 0.9477, 0.7328], ["O", 0.3806, 0.1852, 0.6541], ["Ho", 0.696, 0.1389, 0.8712], ["Al", 0.2303, 0.3923, 0.8352], ["Al", 0.1726, 0.6049, 0.8747], ["O", 0.9109, 0.1753, 0.7235], ["O", 0.1694, 0.3394, 0.6528], ["Al", 0.3474, 0.8373, 0.6646], ["O", 0.1801, 0.3146, 0.962], ["O", 0.0254, 0.5063, 0.7066], ["O", 0.1188, 0.9373, 0.7276], ["O", 0.483, 0.9665, 0.9587], ["O", 0.4746, 0.5156, 0.96], ["O", 0.277, 0.8012, 0.9143], ["Ho", 0.2017, 0.0152, 0.6829], ["O", 0.8545, 0.667, 0.6471], ["Ho", 0.4208, 0.3813, 0.6832], ["O", 0.3117, 0.1625, 0.9603], ["Ho", 0.4898, 0.8143, 0.9251], ["Ho", 0.8324, 0.3917, 0.9362], ["O", 0.8628, 0.7153, 0.9608], ["Ho", 0.8871, 0.0789, 0.817], ["Ho", 0.2834, 0.098, 0.8114], ["O", 0.8308, 0.2355, 0.9076], ["O", 0.1884, 0.3812, 0.7494], ["O", 0.545, 0.53, 0.6514], ["O", 0.1064, 0.6973, 0.8559], ["O", 0.0422, 0.0174, 0.6528], ["Ho", 0.1934, 0.5228, 0.6765], ["Al", 0.1568, 0.1479, 0.9442], ["O", 0.018, 0.5303, 0.9616], ["Ho", 0.0845, 0.7175, 0.7273], ["Al", 0.3086, 0.4763, 0.9475], ["Ho", 0.3164, 0.9005, 0.8656], ["O", 0.5146, 0.8259, 0.7502], ["O", 0.2107, 0.8607, 0.6517], ["Ho", 0.853, 0.5699, 0.8629], ["O", 0.3368, 0.6906, 0.6487], ["O", 0.3606, 0.5247, 0.7018], ["Al", 0.1555, 0.6642, 0.9393], ["O", 0.9133, 0.1266, 0.8634], ["O", 0.1485, 0.2147, 0.8228], ["Ho", 0.7483, 0.3338, 0.807], ["O", 0.3591, 0.6881, 0.8745], ["O", 0.8087, 0.9437, 0.689], ["O", 0.3126, 0.8073, 0.7033], ["O", 0.9834, 0.2802, 0.7907], ["Ho", 0.1013, 0.7113, 0.803], ["O", 0.6974, 0.1178, 0.8188], ["O", 0.2999, 0.6339, 0.9571], ["Ho", 0.7153, 0.8115, 0.8671], ["Ho", 0.8285, 0.0385, 0.933], ["Ho", 0.678, 0.6007, 0.9342], ["Al", 0.9995, 0.8588, 0.94], ["Ho", 0.7417, 0.5729, 0.7399], ["O", 0.6478, 0.8277, 0.6468], ["Ho", 0.8629, 0.5044, 0.6727], ["O", 0.497, 0.0402, 0.7601], ["O", 0.9171, 0.8903, 0.8427], ["O", 0.4277, 0.3661, 0.738], ["Ho", 0.055, 0.0199, 0.8774], ["Ho", 0.976, 0.3742, 0.7462], ["O", 0.3077, 0.4533, 0.8006], ["Al", 0.6791, 0.973, 0.6677], ["O", 0.5147, 0.2806, 0.8015], ["O", 0.0572, 0.1595, 0.9149], ["O", 0.6677, 0.944, 0.8972], ["O", 0.6672, 0.3914, 0.9612], ["Al", 0.2423, 0.2654, 0.7362], ["O", 0.5599, 0.655, 0.9013], ["O", 0.2784, 0.4515, 0.9104], ["Ho", 0.3572, 0.0227, 0.9324], ["O", 0.7025, 0.3417, 0.646], ["O", 0.6354, 0.3723, 0.7031], ["Ho", 0.5351, 0.2424, 0.7451]]}, "structure_after_r2scan": {"lattice_angstrom": [[9.567, 5.524, 0.0], [-9.567, 5.524, 0.0], [0.0, 0.0, 46.027]], "sites_fractional": [["Ga", 0.0057, 0.5023, 0.6082], ["Ga", 0.1721, 0.8363, 0.6112], ["Ga", 0.0092, 0.0018, 0.6128], ["Ga", 0.1675, 0.3338, 0.6118], ["Ga", 0.3372, 0.669, 0.6089], ["Ga", 0.3451, 0.1739, 0.6134], ["Ga", 0.5107, 0.5067, 0.6124], ["Ga", 0.6694, 0.8335, 0.608], ["Ga", 0.5038, 0.9979, 0.6083], ["Ga", 0.675, 0.3373, 0.6079], ["Ga", 0.8399, 0.6675, 0.6082], ["Ga", 0.8335, 0.1648, 0.6112], ["N", 0.1724, 0.6721, 0.5952], ["N", 0.3392, 0.0054, 0.597], ["N", 0.1757, 0.1702, 0.5981], ["N", 0.3378, 0.5005, 0.5977], ["N", 0.5028, 0.8334, 0.5945], ["N", 0.5057, 0.338, 0.5968], ["N", 0.6722, 0.6688, 0.5952], ["N", 0.8416, 0.0019, 0.5969], ["N", 0.6694, 0.1646, 0.5956], ["N", 0.8397, 0.5021, 0.594], ["N", 0.0082, 0.838, 0.5965], ["N", 0.0003, 0.3301, 0.5962], ["Ga", 0.1674, 0.6681, 0.5532], ["Ga", 0.3337, 0.0013, 0.554], ["Ga", 0.1682, 0.1672, 0.5547], ["Ga", 0.334, 0.4995, 0.5543], ["Ga", 0.5, 0.8332, 0.5526], ["Ga", 0.4998, 0.3339, 0.5541], ["Ga", 0.6668, 0.6662, 0.5532], ["Ga", 0.8355, 0.0009, 0.554], ["Ga", 0.6675, 0.1663, 0.5532], ["Ga", 0.8343, 0.5005, 0.5525], ["Ga", 0.0016, 0.8347, 0.5538], ["Ga", 0.9999, 0.3323, 0.5537], ["N", 0.0, 0.5, 0.5393], ["N", 0.1667, 0.8333, 0.5393], ["N", 0.0, 0.0, 0.5393], ["N", 0.1667, 0.3333, 0.5393], ["N", 0.3333, 0.6667, 0.5393], ["N", 0.3333, 0.1667, 0.5393], ["N", 0.5, 0.5, 0.5393], ["N", 0.6667, 0.8333, 0.5393], ["N", 0.5, 0.0, 0.5393], ["N", 0.6667, 0.3333, 0.5393], ["N", 0.8333, 0.6667, 0.5393], ["N", 0.8333, 0.1667, 0.5393], ["Ga", 0.0, 0.5, 0.4967], ["Ga", 0.1667, 0.8333, 0.4967], ["Ga", 0.0, 0.0, 0.4967], ["Ga", 0.1667, 0.3333, 0.4967], ["Ga", 0.3333, 0.6667, 0.4967], ["Ga", 0.3333, 0.1667, 0.4967], ["Ga", 0.5, 0.5, 0.4967], ["Ga", 0.6667, 0.8333, 0.4967], ["Ga", 0.5, 0.0, 0.4967], ["Ga", 0.6667, 0.3333, 0.4967], ["Ga", 0.8333, 0.6667, 0.4967], ["Ga", 0.8333, 0.1667, 0.4967], ["N", 0.1667, 0.6667, 0.4828], ["N", 0.3333, 1.0, 0.4828], ["N", 0.1667, 0.1667, 0.4828], ["N", 0.3333, 0.5, 0.4828], ["N", 0.5, 0.8333, 0.4828], ["N", 0.5, 0.3333, 0.4828], ["N", 0.6667, 0.6667, 0.4828], ["N", 0.8333, 1.0, 0.4828], ["N", 0.6667, 0.1667, 0.4828], ["N", 0.8333, 0.5, 0.4828], ["N", 0.0, 0.8333, 0.4828], ["N", 1.0, 0.3333, 0.4828], ["Ga", 0.1667, 0.6667, 0.4403], ["Ga", 0.3333, 1.0, 0.4403], ["Ga", 0.1667, 0.1667, 0.4403], ["Ga", 0.3333, 0.5, 0.4403], ["Ga", 0.5, 0.8333, 0.4403], ["Ga", 0.5, 0.3333, 0.4403], ["Ga", 0.6667, 0.6667, 0.4403], ["Ga", 0.8333, 1.0, 0.4403], ["Ga", 0.6667, 0.1667, 0.4403], ["Ga", 0.8333, 0.5, 0.4403], ["Ga", 0.0, 0.8333, 0.4403], ["Ga", 1.0, 0.3333, 0.4403], ["N", 0.0, 0.5, 0.4264], ["N", 0.1667, 0.8333, 0.4264], ["N", 0.0, 0.0, 0.4264], ["N", 0.1667, 0.3333, 0.4264], ["N", 0.3333, 0.6667, 0.4264], ["N", 0.3333, 0.1667, 0.4264], ["N", 0.5, 0.5, 0.4264], ["N", 0.6667, 0.8333, 0.4264], ["N", 0.5, 0.0, 0.4264], ["N", 0.6667, 0.3333, 0.4264], ["N", 0.8333, 0.6667, 0.4264], ["N", 0.8333, 0.1667, 0.4264], ["Ga", 0.0, 0.5, 0.3839], ["Ga", 0.1667, 0.8333, 0.3839], ["Ga", 0.0, 0.0, 0.3839], ["Ga", 0.1667, 0.3333, 0.3839], ["Ga", 0.3333, 0.6667, 0.3839], ["Ga", 0.3333, 0.1667, 0.3839], ["Ga", 0.5, 0.5, 0.3839], ["Ga", 0.6667, 0.8333, 0.3839], ["Ga", 0.5, 0.0, 0.3839], ["Ga", 0.6667, 0.3333, 0.3839], ["Ga", 0.8333, 0.6667, 0.3839], ["Ga", 0.8333, 0.1667, 0.3839], ["N", 0.1667, 0.6667, 0.37], ["N", 0.3333, 1.0, 0.37], ["N", 0.1667, 0.1667, 0.37], ["N", 0.3333, 0.5, 0.37], ["N", 0.5, 0.8333, 0.37], ["N", 0.5, 0.3333, 0.37], ["N", 0.6667, 0.6667, 0.37], ["N", 0.8333, 1.0, 0.37], ["N", 0.6667, 0.1667, 0.37], ["N", 0.8333, 0.5, 0.37], ["N", 0.0, 0.8333, 0.37], ["N", 1.0, 0.3333, 0.37], ["H", 0.3333, 1.0, 0.3478], ["H", 0.1667, 0.1667, 0.3478], ["H", 0.3333, 0.5, 0.3478], ["H", 0.5, 0.8333, 0.3478], ["H", 0.6667, 0.6667, 0.3478], ["H", 0.6667, 0.1667, 0.3478], ["H", 0.8333, 0.5, 0.3478], ["H", 0.0, 0.8333, 0.3478], ["H", 1.0, 0.3333, 0.3478], ["Ga", 0.9989, 0.5023, 0.0011], ["Ga", 0.1607, 0.8309, 0.9986], ["Ga", 0.9931, 0.997, 0.0022], ["Ga", 0.1588, 0.3258, 0.002], ["Ga", 0.3275, 0.6636, 0.9995], ["Ga", 0.3284, 0.1657, 0.9995], ["Ga", 0.4937, 0.4983, 0.9996], ["Ga", 0.6622, 0.832, 0.9964], ["Ga", 0.4964, 0.9949, 0.9973], ["Ga", 0.6607, 0.3388, 0.9988], ["Ga", 0.8351, 0.669, 0.9994], ["Ga", 0.8278, 0.17, 1.0], ["N", 0.1668, 0.6696, 0.0139], ["N", 0.3299, 0.9977, 0.0121], ["N", 0.1616, 0.1619, 0.015], ["N", 0.3267, 0.4979, 0.0137], ["N", 0.4961, 0.8287, 0.0125], ["N", 0.4925, 0.3325, 0.0137], ["N", 0.6642, 0.6662, 0.0121], ["N", 0.826, 0.9989, 0.0132], ["N", 0.6575, 0.1671, 0.0127], ["N", 0.8315, 0.5018, 0.0141], ["N", 0.9989, 0.8335, 0.0144], ["N", 0.9972, 0.3343, 0.0144], ["Ga", 0.1672, 0.6676, 0.0563], ["Ga", 0.3332, 0.9995, 0.0553], ["Ga", 0.1666, 0.1659, 0.057], ["Ga", 0.3329, 0.5003, 0.0564], ["Ga", 0.5, 0.833, 0.0555], ["Ga", 0.4992, 0.3332, 0.0561], ["Ga", 0.6666, 0.6673, 0.0554], ["Ga", 0.8314, 0.9995, 0.056], ["Ga", 0.6646, 0.1667, 0.0555], ["Ga", 0.8328, 0.5003, 0.0563], ["Ga", 0.0002, 0.8329, 0.0566], ["Ga", 0.9994, 0.3334, 0.0567], ["N", 0.0, 0.5, 0.0703], ["N", 0.1667, 0.8333, 0.0703], ["N", 0.0, 0.0, 0.0703], ["N", 0.1667, 0.3333, 0.0703], ["N", 0.3333, 0.6667, 0.0703], ["N", 0.3333, 0.1667, 0.0703], ["N", 0.5, 0.5, 0.0703], ["N", 0.6667, 0.8333, 0.0703], ["N", 0.5, 0.0, 0.0703], ["N", 0.6667, 0.3333, 0.0703], ["N", 0.8333, 0.6667, 0.0703], ["N", 0.8333, 0.1667, 0.0703], ["Ga", 0.0, 0.5, 0.1129], ["Ga", 0.1667, 0.8333, 0.1129], ["Ga", 0.0, 0.0, 0.1129], ["Ga", 0.1667, 0.3333, 0.1129], ["Ga", 0.3333, 0.6667, 0.1129], ["Ga", 0.3333, 0.1667, 0.1129], ["Ga", 0.5, 0.5, 0.1129], ["Ga", 0.6667, 0.8333, 0.1129], ["Ga", 0.5, 0.0, 0.1129], ["Ga", 0.6667, 0.3333, 0.1129], ["Ga", 0.8333, 0.6667, 0.1129], ["Ga", 0.8333, 0.1667, 0.1129], ["N", 0.1667, 0.6667, 0.1268], ["N", 0.3333, 1.0, 0.1268], ["N", 0.1667, 0.1667, 0.1268], ["N", 0.3333, 0.5, 0.1268], ["N", 0.5, 0.8333, 0.1268], ["N", 0.5, 0.3333, 0.1268], ["N", 0.6667, 0.6667, 0.1268], ["N", 0.8333, 1.0, 0.1268], ["N", 0.6667, 0.1667, 0.1268], ["N", 0.8333, 0.5, 0.1268], ["N", 0.0, 0.8333, 0.1268], ["N", 1.0, 0.3333, 0.1268], ["Ga", 0.1667, 0.6667, 0.1693], ["Ga", 0.3333, 1.0, 0.1693], ["Ga", 0.1667, 0.1667, 0.1693], ["Ga", 0.3333, 0.5, 0.1693], ["Ga", 0.5, 0.8333, 0.1693], ["Ga", 0.5, 0.3333, 0.1693], ["Ga", 0.6667, 0.6667, 0.1693], ["Ga", 0.8333, 1.0, 0.1693], ["Ga", 0.6667, 0.1667, 0.1693], ["Ga", 0.8333, 0.5, 0.1693], ["Ga", 0.0, 0.8333, 0.1693], ["Ga", 1.0, 0.3333, 0.1693], ["N", 0.0, 0.5, 0.1832], ["N", 0.1667, 0.8333, 0.1832], ["N", 0.0, 0.0, 0.1832], ["N", 0.1667, 0.3333, 0.1832], ["N", 0.3333, 0.6667, 0.1832], ["N", 0.3333, 0.1667, 0.1832], ["N", 0.5, 0.5, 0.1832], ["N", 0.6667, 0.8333, 0.1832], ["N", 0.5, 0.0, 0.1832], ["N", 0.6667, 0.3333, 0.1832], ["N", 0.8333, 0.6667, 0.1832], ["N", 0.8333, 0.1667, 0.1832], ["Ga", 0.0, 0.5, 0.2257], ["Ga", 0.1667, 0.8333, 0.2257], ["Ga", 0.0, 0.0, 0.2257], ["Ga", 0.1667, 0.3333, 0.2257], ["Ga", 0.3333, 0.6667, 0.2257], ["Ga", 0.3333, 0.1667, 0.2257], ["Ga", 0.5, 0.5, 0.2257], ["Ga", 0.6667, 0.8333, 0.2257], ["Ga", 0.5, 0.0, 0.2257], ["Ga", 0.6667, 0.3333, 0.2257], ["Ga", 0.8333, 0.6667, 0.2257], ["Ga", 0.8333, 0.1667, 0.2257], ["N", 0.1667, 0.6667, 0.2396], ["N", 0.3333, 1.0, 0.2396], ["N", 0.1667, 0.1667, 0.2396], ["N", 0.3333, 0.5, 0.2396], ["N", 0.5, 0.8333, 0.2396], ["N", 0.5, 0.3333, 0.2396], ["N", 0.6667, 0.6667, 0.2396], ["N", 0.8333, 1.0, 0.2396], ["N", 0.6667, 0.1667, 0.2396], ["N", 0.8333, 0.5, 0.2396], ["N", 0.0, 0.8333, 0.2396], ["N", 1.0, 0.3333, 0.2396], ["H", 0.3333, 1.0, 0.2618], ["H", 0.1667, 0.1667, 0.2618], ["H", 0.3333, 0.5, 0.2618], ["H", 0.5, 0.8333, 0.2618], ["H", 0.6667, 0.6667, 0.2618], ["H", 0.6667, 0.1667, 0.2618], ["H", 0.8333, 0.5, 0.2618], ["H", 0.0, 0.8333, 0.2618], ["H", 1.0, 0.3333, 0.2618], ["O", 0.1427, 0.987, 0.9182], ["Al", 0.0327, 0.9336, 0.7609], ["O", 0.1061, 0.6125, 0.7642], ["Al", 0.3963, 0.5425, 0.8842], ["O", 0.1184, 0.9104, 0.7924], ["O", 0.1634, 0.1488, 0.768], ["O", 0.757, 0.3672, 0.7586], ["O", 0.4089, 0.0765, 0.7112], ["O", 0.0212, 0.5124, 0.6473], ["O", 0.7606, 0.3412, 0.8532], ["O", 0.6162, 0.5953, 0.7779], ["O", 0.8751, 0.8392, 0.9068], ["O", 0.6658, 0.8494, 0.8208], ["O", 0.3798, 0.4339, 0.8549], ["Ho", 0.5229, 0.9112, 0.7963], ["O", 0.8295, 0.1901, 0.9611], ["O", 0.8739, 0.5678, 0.813], ["Ho", 0.9906, 0.153, 0.6788], ["O", 0.8076, 0.1306, 0.6521], ["Al", 0.4562, 0.9371, 0.726], ["O", 0.9969, 0.9987, 0.9611], ["O", 0.8802, 0.9486, 0.7725], ["O", 0.2276, 0.0307, 0.8542], ["O", 0.1372, 0.8101, 0.9573], ["O", 0.6845, 0.607, 0.8435], ["Ho", 0.5132, 0.4654, 0.8148], ["Ho", 0.8076, 0.7465, 0.8024], ["O", 0.6079, 0.0068, 0.7019], ["O", 0.3361, 0.8675, 0.8186], ["Ho", 0.4353, 0.5837, 0.7443], ["O", 0.5065, 0.9752, 0.6506], ["O", 0.9217, 0.7326, 0.7619], ["Al", 0.1378, 0.2906, 0.7851], ["Ho", 0.5611, 0.1762, 0.6754], ["O", 0.7773, 0.5104, 0.9066], ["O", 0.8769, 0.6581, 0.7048], ["Ho", 0.0301, 0.3088, 0.8922], ["O", 0.4746, 0.0429, 0.8908], ["O", 0.1979, 0.2038, 0.7008], ["Ho", 0.7288, 0.7181, 0.6754], ["O", 0.6076, 0.6197, 0.7152], ["O", 0.1317, 0.4469, 0.8546], ["O", 0.6581, 0.8414, 0.956], ["O", 0.0661, 0.5243, 0.9078], ["Ho", 0.7575, 0.9812, 0.7346], ["O", 0.3796, 0.1861, 0.6551], ["Ho", 0.6854, 0.1269, 0.8709], ["Al", 0.2277, 0.3883, 0.8354], ["Al", 0.1713, 0.6005, 0.8762], ["O", 0.9112, 0.188, 0.7221], ["O", 0.1464, 0.3328, 0.652], ["Al", 0.3425, 0.8347, 0.665], ["O", 0.1752, 0.3076, 0.9618], ["O", 0.02, 0.5085, 0.7066], ["O", 0.1063, 0.9338, 0.7266], ["O", 0.4727, 0.9574, 0.9577], ["O", 0.4703, 0.5074, 0.9595], ["O", 0.2649, 0.7878, 0.9127], ["Ho", 0.2002, 0.0178, 0.6833], ["O", 0.8471, 0.6608, 0.6474], ["Ho", 0.4358, 0.3957, 0.6877], ["O", 0.3044, 0.1519, 0.9592], ["Ho", 0.4841, 0.8066, 0.9239], ["Ho", 0.8302, 0.3843, 0.9357], ["O", 0.8556, 0.7094, 0.9596], ["Ho", 0.8731, 0.0664, 0.8175], ["Ho", 0.266, 0.1031, 0.8106], ["O", 0.8209, 0.2249, 0.9068], ["O", 0.1774, 0.3764, 0.7503], ["O", 0.5408, 0.5281, 0.6521], ["O", 0.0982, 0.6859, 0.8564], ["O", 0.0354, 0.0121, 0.6532], ["Ho", 0.1833, 0.5173, 0.6762], ["Al", 0.1502, 0.1417, 0.9436], ["O", 0.011, 0.5247, 0.9615], ["Ho", 0.0773, 0.7176, 0.727], ["Al", 0.304, 0.4684, 0.947], ["Ho", 0.3033, 0.8921, 0.864], ["O", 0.5158, 0.8183, 0.7488], ["O", 0.2094, 0.8632, 0.6518], ["Ho", 0.8467, 0.5565, 0.8617], ["O", 0.3301, 0.6865, 0.6491], ["O", 0.3359, 0.508, 0.7035], ["Al", 0.1491, 0.6554, 0.9392], ["O", 0.9064, 0.1205, 0.8631], ["O", 0.1365, 0.2096, 0.8229], ["Ho", 0.7453, 0.3211, 0.8063], ["O", 0.3579, 0.6786, 0.8759], ["O", 0.799, 0.9368, 0.6928], ["O", 0.3079, 0.8057, 0.7035], ["O", 0.9658, 0.2702, 0.7904], ["Ho", 0.0971, 0.7085, 0.8032], ["O", 0.6861, 0.1036, 0.8187], ["O", 0.295, 0.6266, 0.9564], ["Ho", 0.7085, 0.7982, 0.8672], ["Ho", 0.8209, 0.0325, 0.9321], ["Ho", 0.6716, 0.5828, 0.9339], ["Al", 0.9909, 0.8527, 0.939], ["Ho", 0.7353, 0.5581, 0.74], ["O", 0.6516, 0.8289, 0.6477], ["Ho", 0.8568, 0.5006, 0.673], ["O", 0.5055, 0.0358, 0.7602], ["O", 0.9089, 0.8864, 0.8414], ["O", 0.4142, 0.3519, 0.74], ["Ho", 0.0437, 0.0114, 0.8769], ["Ho", 0.9754, 0.383, 0.7465], ["O", 0.3015, 0.443, 0.8004], ["Al", 0.6762, 0.9714, 0.6687], ["O", 0.5054, 0.2708, 0.8007], ["O", 0.0495, 0.1525, 0.9143], ["O", 0.6612, 0.9345, 0.8964], ["O", 0.6672, 0.3893, 0.9605], ["Al", 0.2301, 0.2601, 0.7365], ["O", 0.5569, 0.6429, 0.9014], ["O", 0.2722, 0.4379, 0.91], ["Ho", 0.3439, 0.0069, 0.9312], ["O", 0.6982, 0.3348, 0.6469], ["O", 0.6279, 0.362, 0.7047], ["Ho", 0.5269, 0.2342, 0.7464]]}, "definitions": "The barrier for holes is the channel's valence edge less the insulator's, and that for electrons is the insulator's conduction edge less the channel's. By our own rule, the glass's valence edge passes over one filled level for every 20 anions, which in oxides usually puts it 0.2 to 0.7 eV under the highest, and with nitrogen can put it further. Its conduction edge passes over up to as many empty levels that are spread over fewer than ten atoms.", "run_times": ["r²SCAN and HSE06 on the channel's crystal in our DFT code (4 atoms): 11 s on 16 vCPUs (Intel Xeon).", "melt, quench and vibrations of the glass with PET-MAD, 6 runs (100 atoms): 816 to 1,020 s each on 4 vCPUs (Intel Xeon).", "r²SCAN relaxation of the glass in our DFT code, 6 runs (100 atoms): 86 to 405 s each on 16 vCPUs (AMD EPYC).", "levels of the glass in our DFT code, once with HSE06 and twice with dielectric-dependent PBE0, 6 runs (100 atoms): 172 to 600 s each on 16 vCPUs (AMD EPYC, Intel Xeon).", "melt and quench of the insulator on the channel with PET-MAD, 10 runs (287 atoms): 659 to 1,986 s each on 16 vCPUs (AMD EPYC, Intel Xeon).", "r²SCAN relaxation of the stack in our DFT code, 10 runs (377 atoms): 459 to 1,254 s each on 16 vCPUs (AMD EPYC, Intel Xeon)."]}